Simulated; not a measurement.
{"material": "amorphous Ca₂La₂O₅ on 4H-SiC", "family": "amorphous insulators on GaN and silicon carbide", "design": {"channel": "4H-SiC", "host": "Ca", "guest": "La", "share": 0.5, "nitrogen": 0}, "what": "one periodic stack of partly crystallised Ca₂La₂O₅ and 4H-SiC(0001), with two interfaces", "formula": "Ca20La20C120H24O62Si120", "method": "Quenched from the melt with the learned potential PET-MAD, and partly relaxed in r²SCAN with the channel's inner planes held. The barriers use this stack's line-up, HSE06 edges for the channel, and dielectric-dependent PBE0 edges for the vibrating glass. The channel is two mirrored halves, whose backs are capped with hydrogen and face each other across a gap.", "check_against_measurements": {"summary": "Barriers for holes were compared with 18 photoemission values from three groups, mostly of simple oxides on GaN. A change of insulator within one group's values was 0.63 eV off, against 1.03 eV for predicting no change, but among the metal oxides alone it was hardly better than predicting no change. Barriers for electrons failed the same check (1.6 eV off, no better than no change), and oxynitrides, the interface's own dipole and the other properties are unchecked.", "properties": {"barrier for holes": {"bar": "missed, with an error in a change of 0.63 eV, where 0.5 was allowed and predicting no change gives 1.03", "least_change_taken_as_resolved": "0.65 eV"}}, "failed": {"barrier for electrons": "an error in a change of 1.63 eV, against a bar of 0.50 and 1.60 for predicting no change"}}, "known_limit": "Against 12 measured cases on GaN and SiC, ten of this method's conduction edges were within about 0.8 eV, as often high as low. MgO's was about 3 eV too low, and that of an oxide of Al and Ti 1.5 eV too high. So a change in the barrier for electrons between insulators was no better than predicting none.", "caveats": ["By our own rule, a cell is partly crystallised if its cations' strongest Bragg peak is over half a perfect crystal's. Glassy ones have 0.15 to 0.4 of it, and some lie between.", "The hybrid's gaps of these glasses can miss those of real films by about 2 eV either way. Silica's is 9.9 eV against a measured 8.9 (Afanas'ev and Stesmans, 2000), and MgO's barriers on GaN are 2.3 eV for holes and 0.1 for electrons, against a measured 1.2 and 2.8 (Supardan and colleagues, 2019)."], "quench_ps": 13.8, "partly_crystallised": true, "strongest_bragg_peak_of_the_cations": 0.504, "barriers_ev": {"electrons": 0.189, "holes": 1.73}, "r2scan_gap_at_one_k_point_ev": 1.689, "largest_force_left_ev_angstrom": 0.202, "structure_from_learned_potential": {"lattice_angstrom": [[9.228, 5.328, 0.0], [-9.228, 5.328, 0.0], [0.0, 0.0, 48.404]], "sites_fractional": [["Si", 0.0033, 0.5009, 0.567], ["Si", 0.1721, 0.8333, 0.5662], ["Si", 0.0054, 0.0004, 0.5678], ["Si", 0.168, 0.3331, 0.5662], ["Si", 0.3327, 0.6637, 0.5599], ["Si", 0.3365, 0.1675, 0.5673], ["Si", 0.5017, 0.4989, 0.5666], ["Si", 0.664, 0.8303, 0.5673], ["Si", 0.5034, 0.0036, 0.5659], ["Si", 0.6728, 0.3373, 0.5679], ["Si", 0.8346, 0.6718, 0.5673], ["Si", 0.8342, 0.166, 0.5678], ["C", 0.1662, 0.6654, 0.552], ["C", 0.336, 0.0015, 0.5531], ["C", 0.1694, 0.1672, 0.5537], ["C", 0.3347, 0.4973, 0.5523], ["C", 0.5011, 0.8344, 0.5527], ["C", 0.5033, 0.3334, 0.5538], ["C", 0.6664, 0.6671, 0.5533], ["C", 0.8341, 0.998, 0.5547], ["C", 0.6704, 0.169, 0.5536], ["C", 0.8375, 0.5042, 0.5541], ["C", 0.0043, 0.8347, 0.5537], ["C", 0.0005, 0.3328, 0.5537], ["Si", 0.1658, 0.6663, 0.5133], ["Si", 0.3337, 0.0008, 0.5143], ["Si", 0.1669, 0.1663, 0.5146], ["Si", 0.3335, 0.4991, 0.5134], ["Si", 0.5006, 0.8339, 0.5136], ["Si", 0.5008, 0.3332, 0.5147], ["Si", 0.6669, 0.6668, 0.5145], ["Si", 0.8336, 0.9996, 0.515], ["Si", 0.6675, 0.1676, 0.5146], ["Si", 0.8337, 0.5006, 0.5149], ["Si", 0.0006, 0.8337, 0.5146], ["Si", 0.9993, 0.3327, 0.5146], ["C", 0.1667, 0.5, 0.5012], ["C", 0.3333, 0.8333, 0.5012], ["C", 0.1667, 1.0, 0.5012], ["C", 0.3333, 0.3333, 0.5012], ["C", 0.5, 0.6667, 0.5012], ["C", 0.5, 0.1667, 0.5012], ["C", 0.6667, 0.5, 0.5012], ["C", 0.8333, 0.8333, 0.5012], ["C", 0.6667, 1.0, 0.5012], ["C", 0.8333, 0.3333, 0.5012], ["C", 0.0, 0.6667, 0.5012], ["C", 0.0, 0.1667, 0.5012], ["Si", 0.1667, 0.5, 0.4621], ["Si", 0.3333, 0.8333, 0.4621], ["Si", 0.1667, 1.0, 0.4621], ["Si", 0.3333, 0.3333, 0.4621], ["Si", 0.5, 0.6667, 0.4621], ["Si", 0.5, 0.1667, 0.4621], ["Si", 0.6667, 0.5, 0.4621], ["Si", 0.8333, 0.8333, 0.4621], ["Si", 0.6667, 1.0, 0.4621], ["Si", 0.8333, 0.3333, 0.4621], ["Si", 0.0, 0.6667, 0.4621], ["Si", 0.0, 0.1667, 0.4621], ["C", 0.1667, 0.6667, 0.4491], ["C", 0.3333, 0.0, 0.4491], ["C", 0.1667, 0.1667, 0.4491], ["C", 0.3333, 0.5, 0.4491], ["C", 0.5, 0.8333, 0.4491], ["C", 0.5, 0.3333, 0.4491], ["C", 0.6667, 0.6667, 0.4491], ["C", 0.8333, 0.0, 0.4491], ["C", 0.6667, 0.1667, 0.4491], ["C", 0.8333, 0.5, 0.4491], ["C", 0.0, 0.8333, 0.4491], ["C", 0.0, 0.3333, 0.4491], ["Si", 0.1667, 0.6667, 0.4101], ["Si", 0.3333, 0.0, 0.4101], ["Si", 0.1667, 0.1667, 0.4101], ["Si", 0.3333, 0.5, 0.4101], ["Si", 0.5, 0.8333, 0.4101], ["Si", 0.5, 0.3333, 0.4101], ["Si", 0.6667, 0.6667, 0.4101], ["Si", 0.8333, 0.0, 0.4101], ["Si", 0.6667, 0.1667, 0.4101], ["Si", 0.8333, 0.5, 0.4101], ["Si", 0.0, 0.8333, 0.4101], ["Si", 0.0, 0.3333, 0.4101], ["C", 1.0, 0.5, 0.3972], ["C", 0.1667, 0.8333, 0.3972], ["C", 0.0, 0.0, 0.3972], ["C", 0.1667, 0.3333, 0.3972], ["C", 0.3333, 0.6667, 0.3972], ["C", 0.3333, 0.1667, 0.3972], ["C", 0.5, 0.5, 0.3972], ["C", 0.6667, 0.8333, 0.3972], ["C", 0.5, 1.0, 0.3972], ["C", 0.6667, 0.3333, 0.3972], ["C", 0.8333, 0.6667, 0.3972], ["C", 0.8333, 0.1667, 0.3972], ["Si", 1.0, 0.5, 0.3581], ["Si", 0.1667, 0.8333, 0.3581], ["Si", 0.0, 0.0, 0.3581], ["Si", 0.1667, 0.3333, 0.3581], ["Si", 0.3333, 0.6667, 0.3581], ["Si", 0.3333, 0.1667, 0.3581], ["Si", 0.5, 0.5, 0.3581], ["Si", 0.6667, 0.8333, 0.3581], ["Si", 0.5, 1.0, 0.3581], ["Si", 0.6667, 0.3333, 0.3581], ["Si", 0.8333, 0.6667, 0.3581], ["Si", 0.8333, 0.1667, 0.3581], ["C", 0.1667, 0.6667, 0.3451], ["C", 0.3333, 0.0, 0.3451], ["C", 0.1667, 0.1667, 0.3451], ["C", 0.3333, 0.5, 0.3451], ["C", 0.5, 0.8333, 0.3451], ["C", 0.5, 0.3333, 0.3451], ["C", 0.6667, 0.6667, 0.3451], ["C", 0.8333, 0.0, 0.3451], ["C", 0.6667, 0.1667, 0.3451], ["C", 0.8333, 0.5, 0.3451], ["C", 0.0, 0.8333, 0.3451], ["C", 0.0, 0.3333, 0.3451], ["H", 0.1667, 0.6667, 0.3229], ["H", 0.3333, 0.0, 0.3229], ["H", 0.1667, 0.1667, 0.3229], ["H", 0.3333, 0.5, 0.3229], ["H", 0.5, 0.8333, 0.3229], ["H", 0.5, 0.3333, 0.3229], ["H", 0.6667, 0.6667, 0.3229], ["H", 0.8333, 0.0, 0.3229], ["H", 0.6667, 0.1667, 0.3229], ["H", 0.8333, 0.5, 0.3229], ["H", 0.0, 0.8333, 0.3229], ["H", 0.0, 0.3333, 0.3229], ["Si", 0.9979, 0.4996, 0.9975], ["Si", 0.1685, 0.8343, 0.997], ["Si", 0.0013, 0.9982, 0.9987], ["Si", 0.1672, 0.3413, 0.9992], ["Si", 0.3397, 0.6722, 0.9986], ["Si", 0.3374, 0.1721, 0.9982], ["Si", 0.4979, 0.5046, 0.0002], ["Si", 0.6697, 0.8331, 0.0057], ["Si", 0.5023, 0.0043, 0.0], ["Si", 0.6684, 0.3338, 0.0005], ["Si", 0.8292, 0.6628, 0.9999], ["Si", 0.8305, 0.1606, 0.9989], ["C", 0.168, 0.6673, 0.011], ["C", 0.3333, 0.0021, 0.0118], ["C", 0.1679, 0.1699, 0.0113], ["C", 0.3331, 0.5042, 0.0134], ["C", 0.5021, 0.8372, 0.0136], ["C", 0.5012, 0.3368, 0.0126], ["C", 0.6664, 0.665, 0.0145], ["C", 0.8381, 0.0012, 0.0137], ["C", 0.6682, 0.1669, 0.0133], ["C", 0.8347, 0.5004, 0.013], ["C", 0.0004, 0.8315, 0.0119], ["C", 0.9963, 0.3322, 0.0119], ["Si", 0.1666, 0.6666, 0.0508], ["Si", 0.3329, 0.0004, 0.0513], ["Si", 0.1671, 0.1673, 0.0511], ["Si", 0.3328, 0.5006, 0.0519], ["Si", 0.5, 0.8338, 0.0525], ["Si", 0.4997, 0.3336, 0.0517], ["Si", 0.6667, 0.6661, 0.0529], ["Si", 0.8346, 0.0006, 0.0525], ["Si", 0.6671, 0.1669, 0.052], ["Si", 0.8342, 0.5002, 0.0518], ["Si", 0.0006, 0.833, 0.0513], ["Si", 0.9991, 0.3333, 0.0513], ["C", 0.1667, 0.5, 0.0649], ["C", 0.3333, 0.8333, 0.0649], ["C", 0.1667, 1.0, 0.0649], ["C", 0.3333, 0.3333, 0.0649], ["C", 0.5, 0.6667, 0.0649], ["C", 0.5, 0.1667, 0.0649], ["C", 0.6667, 0.5, 0.0649], ["C", 0.8333, 0.8333, 0.0649], ["C", 0.6667, 1.0, 0.0649], ["C", 0.8333, 0.3333, 0.0649], ["C", 0.0, 0.6667, 0.0649], ["C", 0.0, 0.1667, 0.0649], ["Si", 0.1667, 0.5, 0.104], ["Si", 0.3333, 0.8333, 0.104], ["Si", 0.1667, 1.0, 0.104], ["Si", 0.3333, 0.3333, 0.104], ["Si", 0.5, 0.6667, 0.104], ["Si", 0.5, 0.1667, 0.104], ["Si", 0.6667, 0.5, 0.104], ["Si", 0.8333, 0.8333, 0.104], ["Si", 0.6667, 1.0, 0.104], ["Si", 0.8333, 0.3333, 0.104], ["Si", 0.0, 0.6667, 0.104], ["Si", 0.0, 0.1667, 0.104], ["C", 0.1667, 0.6667, 0.1171], ["C", 0.3333, 0.0, 0.1171], ["C", 0.1667, 0.1667, 0.1171], ["C", 0.3333, 0.5, 0.1171], ["C", 0.5, 0.8333, 0.1171], ["C", 0.5, 0.3333, 0.1171], ["C", 0.6667, 0.6667, 0.1171], ["C", 0.8333, 0.0, 0.1171], ["C", 0.6667, 0.1667, 0.1171], ["C", 0.8333, 0.5, 0.1171], ["C", 0.0, 0.8333, 0.1171], ["C", 0.0, 0.3333, 0.1171], ["Si", 0.1667, 0.6667, 0.1561], ["Si", 0.3333, 0.0, 0.1561], ["Si", 0.1667, 0.1667, 0.1561], ["Si", 0.3333, 0.5, 0.1561], ["Si", 0.5, 0.8333, 0.1561], ["Si", 0.5, 0.3333, 0.1561], ["Si", 0.6667, 0.6667, 0.1561], ["Si", 0.8333, 0.0, 0.1561], ["Si", 0.6667, 0.1667, 0.1561], ["Si", 0.8333, 0.5, 0.1561], ["Si", 0.0, 0.8333, 0.1561], ["Si", 0.0, 0.3333, 0.1561], ["C", 1.0, 0.5, 0.1689], ["C", 0.1667, 0.8333, 0.1689], ["C", 0.0, 0.0, 0.1689], ["C", 0.1667, 0.3333, 0.1689], ["C", 0.3333, 0.6667, 0.1689], ["C", 0.3333, 0.1667, 0.1689], ["C", 0.5, 0.5, 0.1689], ["C", 0.6667, 0.8333, 0.1689], ["C", 0.5, 1.0, 0.1689], ["C", 0.6667, 0.3333, 0.1689], ["C", 0.8333, 0.6667, 0.1689], ["C", 0.8333, 0.1667, 0.1689], ["Si", 1.0, 0.5, 0.2081], ["Si", 0.1667, 0.8333, 0.2081], ["Si", 0.0, 0.0, 0.2081], ["Si", 0.1667, 0.3333, 0.2081], ["Si", 0.3333, 0.6667, 0.2081], ["Si", 0.3333, 0.1667, 0.2081], ["Si", 0.5, 0.5, 0.2081], ["Si", 0.6667, 0.8333, 0.2081], ["Si", 0.5, 1.0, 0.2081], ["Si", 0.6667, 0.3333, 0.2081], ["Si", 0.8333, 0.6667, 0.2081], ["Si", 0.8333, 0.1667, 0.2081], ["C", 0.1667, 0.6667, 0.2211], ["C", 0.3333, 0.0, 0.2211], ["C", 0.1667, 0.1667, 0.2211], ["C", 0.3333, 0.5, 0.2211], ["C", 0.5, 0.8333, 0.2211], ["C", 0.5, 0.3333, 0.2211], ["C", 0.6667, 0.6667, 0.2211], ["C", 0.8333, 0.0, 0.2211], ["C", 0.6667, 0.1667, 0.2211], ["C", 0.8333, 0.5, 0.2211], ["C", 0.0, 0.8333, 0.2211], ["C", 0.0, 0.3333, 0.2211], ["H", 0.1667, 0.6667, 0.2432], ["H", 0.3333, 0.0, 0.2432], ["H", 0.1667, 0.1667, 0.2432], ["H", 0.3333, 0.5, 0.2432], ["H", 0.5, 0.8333, 0.2432], ["H", 0.5, 0.3333, 0.2432], ["H", 0.6667, 0.6667, 0.2432], ["H", 0.8333, 0.0, 0.2432], ["H", 0.6667, 0.1667, 0.2432], ["H", 0.8333, 0.5, 0.2432], ["H", 0.0, 0.8333, 0.2432], ["H", 0.0, 0.3333, 0.2432], ["O", 0.1628, 0.584, 0.8909], ["Ca", 0.6427, 0.6512, 0.6314], ["Ca", 0.2982, 0.8122, 0.8703], ["La", 0.3279, 0.3486, 0.6357], ["O", 0.4974, 0.5317, 0.8549], ["O", 0.6423, 0.8231, 0.601], ["Ca", 0.4951, 0.5169, 0.8086], ["O", 0.6898, 0.5034, 0.6579], ["O", 0.1642, 0.0172, 0.793], ["La", 0.6525, 0.9315, 0.8143], ["O", 0.8616, 0.0165, 0.7857], ["O", 0.0193, 0.509, 0.6005], ["O", 0.6843, 0.3429, 0.6013], ["O", 0.6153, 0.1122, 0.7919], ["Ca", 0.9704, 0.0369, 0.8768], ["O", 0.9945, 0.9907, 0.9652], ["O", 0.5201, 0.7284, 0.7848], ["La", 0.3855, 0.7662, 0.6207], ["La", 0.3872, 0.0518, 0.8134], ["O", 0.9228, 0.8869, 0.7242], ["Ca", 0.5264, 0.7183, 0.6926], ["O", 0.0465, 0.2556, 0.9011], ["Ca", 0.1813, 0.3324, 0.7041], ["La", 0.8317, 0.6739, 0.6915], ["O", 0.0176, 0.6742, 0.7194], ["O", 0.0949, 0.6841, 0.8368], ["O", 0.7639, 0.6145, 0.7948], ["O", 0.418, 0.0736, 0.8615], ["Ca", 0.6349, 0.0894, 0.8778], ["La", 0.9586, 0.7948, 0.9333], ["O", 0.7385, 0.9646, 0.8594], ["O", 0.4204, 0.8553, 0.8307], ["O", 0.0153, 0.0004, 0.6014], ["O", 0.3743, 0.3502, 0.9043], ["O", 0.0902, 0.246, 0.66], ["O", 0.2533, 0.4428, 0.8145], ["O", 0.481, 0.8994, 0.9079], ["O", 0.0282, 0.7347, 0.6584], ["O", 0.9719, 0.2681, 0.7235], ["O", 0.2073, 0.7511, 0.771], ["Ca", 0.0115, 0.3345, 0.6264], ["Ca", 0.4213, 0.8292, 0.7461], ["O", 0.3481, 0.183, 0.9642], ["Ca", 0.8168, 0.2979, 0.9393], ["O", 0.4173, 0.6063, 0.6508], ["Ca", 0.1884, 0.5529, 0.938], ["La", 0.068, 0.5284, 0.744], ["O", 0.6267, 0.6217, 0.719], ["O", 0.8043, 0.6487, 0.9668], ["La", 0.5271, 0.323, 0.8688], ["La", 0.1428, 0.9385, 0.7429], ["O", 0.6711, 0.3298, 0.9672], ["Ca", 0.4134, 0.1712, 0.7008], ["Ca", 0.8004, 0.149, 0.7567], ["O", 0.4895, 0.4964, 0.5998], ["La", 0.3776, 0.0289, 0.9306], ["O", 0.1485, 0.9896, 0.9108], ["Ca", 0.8341, 0.9842, 0.6261], ["Ca", 0.2592, 0.6562, 0.8079], ["O", 0.5014, 0.3032, 0.8175], ["Ca", 0.869, 0.0325, 0.7006], ["La", 0.6146, 0.8744, 0.9451], ["Ca", 0.5212, 0.1672, 0.6276], ["O", 0.9263, 0.3701, 0.7795], ["La", 0.1615, 0.9487, 0.635], ["O", 0.3549, 0.8963, 0.6516], ["O", 0.3387, 0.1644, 0.6011], ["O", 0.9908, 0.4944, 0.9636], ["O", 0.2902, 0.6247, 0.7154], ["O", 0.3367, 0.9524, 0.7188], ["La", 0.7494, 0.3747, 0.8056], ["O", 0.3672, 0.6945, 0.9654], ["O", 0.775, 0.5785, 0.9013], ["La", 0.1001, 0.2035, 0.8007], ["O", 0.6089, 0.2318, 0.9112], ["O", 0.5003, 0.5249, 0.9672], ["O", 0.509, 0.002, 0.9664], ["O", 0.1136, 0.1848, 0.8451], ["La", 0.2291, 0.4085, 0.869], ["La", 0.9858, 0.789, 0.8144], ["O", 0.5061, 0.9969, 0.5993], ["O", 0.7583, 0.8517, 0.6657], ["O", 0.8385, 0.1646, 0.6016], ["O", 0.1891, 0.8237, 0.5993], ["O", 0.9075, 0.8093, 0.8557], ["O", 0.1778, 0.3434, 0.5996], ["O", 0.1705, 0.3635, 0.9659], ["O", 0.7584, 0.3479, 0.8527], ["O", 0.8133, 0.1305, 0.9655], ["Ca", 0.2145, 0.761, 0.6888], ["O", 0.7851, 0.8644, 0.9164], ["La", 0.1574, 0.1947, 0.9348], ["La", 0.5908, 0.4395, 0.9362], ["La", 0.6901, 0.7275, 0.8763], ["O", 0.8279, 0.6851, 0.6005], ["O", 0.6594, 0.928, 0.7287], ["La", 0.7228, 0.7694, 0.7553], ["Ca", 0.9428, 0.5519, 0.8724], ["Ca", 0.8652, 0.5455, 0.6271], ["O", 0.3566, 0.1717, 0.6576], ["O", 0.1712, 0.8396, 0.9632], ["O", 0.2392, 0.1736, 0.7227]]}, "structure_after_r2scan": {"lattice_angstrom": [[9.228, 5.328, 0.0], [-9.228, 5.328, 0.0], [0.0, 0.0, 48.404]], "sites_fractional": [["Si", 0.0026, 0.4995, 0.5672], ["Si", 0.1704, 0.8339, 0.5659], ["Si", 0.0033, 0.9995, 0.5679], ["Si", 0.1664, 0.3319, 0.5662], ["Si", 0.3334, 0.6637, 0.5561], ["Si", 0.3351, 0.1669, 0.5673], ["Si", 0.5014, 0.4976, 0.5663], ["Si", 0.6635, 0.8292, 0.5671], ["Si", 0.5008, 0.0029, 0.5664], ["Si", 0.6713, 0.3357, 0.5674], ["Si", 0.8333, 0.6709, 0.5671], ["Si", 0.8323, 0.1646, 0.5679], ["C", 0.1665, 0.6652, 0.5524], ["C", 0.3347, 0.001, 0.5531], ["C", 0.1679, 0.1666, 0.5538], ["C", 0.3338, 0.4969, 0.5523], ["C", 0.5002, 0.8341, 0.5529], ["C", 0.5022, 0.3324, 0.5536], ["C", 0.6654, 0.666, 0.5532], ["C", 0.8329, 0.9974, 0.5547], ["C", 0.6685, 0.1669, 0.5537], ["C", 0.8371, 0.5035, 0.5542], ["C", 0.0029, 0.834, 0.5537], ["C", 0.9993, 0.3318, 0.5539], ["Si", 0.1652, 0.6662, 0.513], ["Si", 0.3336, 0.0012, 0.5144], ["Si", 0.1663, 0.1659, 0.5148], ["Si", 0.3333, 0.4983, 0.513], ["Si", 0.5011, 0.8346, 0.5132], ["Si", 0.5009, 0.333, 0.5147], ["Si", 0.6671, 0.6665, 0.5145], ["Si", 0.8337, 0.9993, 0.5151], ["Si", 0.667, 0.1672, 0.5148], ["Si", 0.8337, 0.5003, 0.5149], ["Si", 0.0005, 0.834, 0.5147], ["Si", 0.9987, 0.3321, 0.5147], ["C", 0.1667, 0.5, 0.5012], ["C", 0.3333, 0.8333, 0.5012], ["C", 0.1667, 1.0, 0.5012], ["C", 0.3333, 0.3333, 0.5012], ["C", 0.5, 0.6667, 0.5012], ["C", 0.5, 0.1667, 0.5012], ["C", 0.6667, 0.5, 0.5012], ["C", 0.8333, 0.8333, 0.5012], ["C", 0.6667, 1.0, 0.5012], ["C", 0.8333, 0.3333, 0.5012], ["C", 0.0, 0.6667, 0.5012], ["C", 0.0, 0.1667, 0.5012], ["Si", 0.1667, 0.5, 0.4621], ["Si", 0.3333, 0.8333, 0.4621], ["Si", 0.1667, 1.0, 0.4621], ["Si", 0.3333, 0.3333, 0.4621], ["Si", 0.5, 0.6667, 0.4621], ["Si", 0.5, 0.1667, 0.4621], ["Si", 0.6667, 0.5, 0.4621], ["Si", 0.8333, 0.8333, 0.4621], ["Si", 0.6667, 1.0, 0.4621], ["Si", 0.8333, 0.3333, 0.4621], ["Si", 0.0, 0.6667, 0.4621], ["Si", 0.0, 0.1667, 0.4621], ["C", 0.1667, 0.6667, 0.4491], ["C", 0.3333, 0.0, 0.4491], ["C", 0.1667, 0.1667, 0.4491], ["C", 0.3333, 0.5, 0.4491], ["C", 0.5, 0.8333, 0.4491], ["C", 0.5, 0.3333, 0.4491], ["C", 0.6667, 0.6667, 0.4491], ["C", 0.8333, 0.0, 0.4491], ["C", 0.6667, 0.1667, 0.4491], ["C", 0.8333, 0.5, 0.4491], ["C", 0.0, 0.8333, 0.4491], ["C", 0.0, 0.3333, 0.4491], ["Si", 0.1667, 0.6667, 0.4101], ["Si", 0.3333, 0.0, 0.4101], ["Si", 0.1667, 0.1667, 0.4101], ["Si", 0.3333, 0.5, 0.4101], ["Si", 0.5, 0.8333, 0.4101], ["Si", 0.5, 0.3333, 0.4101], ["Si", 0.6667, 0.6667, 0.4101], ["Si", 0.8333, 0.0, 0.4101], ["Si", 0.6667, 0.1667, 0.4101], ["Si", 0.8333, 0.5, 0.4101], ["Si", 0.0, 0.8333, 0.4101], ["Si", 0.0, 0.3333, 0.4101], ["C", 1.0, 0.5, 0.3972], ["C", 0.1667, 0.8333, 0.3972], ["C", 0.0, 0.0, 0.3972], ["C", 0.1667, 0.3333, 0.3972], ["C", 0.3333, 0.6667, 0.3972], ["C", 0.3333, 0.1667, 0.3972], ["C", 0.5, 0.5, 0.3972], ["C", 0.6667, 0.8333, 0.3972], ["C", 0.5, 1.0, 0.3972], ["C", 0.6667, 0.3333, 0.3972], ["C", 0.8333, 0.6667, 0.3972], ["C", 0.8333, 0.1667, 0.3972], ["Si", 1.0, 0.5, 0.3581], ["Si", 0.1667, 0.8333, 0.3581], ["Si", 0.0, 0.0, 0.3581], ["Si", 0.1667, 0.3333, 0.3581], ["Si", 0.3333, 0.6667, 0.3581], ["Si", 0.3333, 0.1667, 0.3581], ["Si", 0.5, 0.5, 0.3581], ["Si", 0.6667, 0.8333, 0.3581], ["Si", 0.5, 1.0, 0.3581], ["Si", 0.6667, 0.3333, 0.3581], ["Si", 0.8333, 0.6667, 0.3581], ["Si", 0.8333, 0.1667, 0.3581], ["C", 0.1667, 0.6667, 0.3451], ["C", 0.3333, 0.0, 0.3451], ["C", 0.1667, 0.1667, 0.3451], ["C", 0.3333, 0.5, 0.3451], ["C", 0.5, 0.8333, 0.3451], ["C", 0.5, 0.3333, 0.3451], ["C", 0.6667, 0.6667, 0.3451], ["C", 0.8333, 0.0, 0.3451], ["C", 0.6667, 0.1667, 0.3451], ["C", 0.8333, 0.5, 0.3451], ["C", 0.0, 0.8333, 0.3451], ["C", 0.0, 0.3333, 0.3451], ["H", 0.1667, 0.6667, 0.3229], ["H", 0.3333, 0.0, 0.3229], ["H", 0.1667, 0.1667, 0.3229], ["H", 0.3333, 0.5, 0.3229], ["H", 0.5, 0.8333, 0.3229], ["H", 0.5, 0.3333, 0.3229], ["H", 0.6667, 0.6667, 0.3229], ["H", 0.8333, 0.0, 0.3229], ["H", 0.6667, 0.1667, 0.3229], ["H", 0.8333, 0.5, 0.3229], ["H", 0.0, 0.8333, 0.3229], ["H", 0.0, 0.3333, 0.3229], ["Si", 0.9961, 0.4982, 0.9978], ["Si", 0.1655, 0.8324, 0.9973], ["Si", 0.9994, 0.9956, 0.9988], ["Si", 0.1651, 0.339, 0.9991], ["Si", 0.3341, 0.6682, 0.9989], ["Si", 0.3346, 0.1713, 0.9981], ["Si", 0.4961, 0.5064, 0.0002], ["Si", 0.6683, 0.833, 0.0103], ["Si", 0.5006, 0.0054, 0.0003], ["Si", 0.6677, 0.3339, 0.0006], ["Si", 0.8292, 0.6624, 0.0004], ["Si", 0.8283, 0.1613, 0.9991], ["C", 0.1658, 0.6663, 0.0113], ["C", 0.3313, 0.0014, 0.0118], ["C", 0.1654, 0.1682, 0.0112], ["C", 0.3306, 0.5024, 0.0134], ["C", 0.5005, 0.8357, 0.0131], ["C", 0.4998, 0.3374, 0.0121], ["C", 0.6656, 0.6656, 0.0147], ["C", 0.8359, 0.0003, 0.0136], ["C", 0.6664, 0.1668, 0.0136], ["C", 0.8336, 0.4999, 0.0133], ["C", 0.999, 0.8307, 0.0122], ["C", 0.9952, 0.3311, 0.012], ["Si", 0.1656, 0.6658, 0.0509], ["Si", 0.3326, 0.0007, 0.0512], ["Si", 0.1669, 0.1669, 0.051], ["Si", 0.3318, 0.4997, 0.0519], ["Si", 0.4989, 0.8334, 0.053], ["Si", 0.4992, 0.3336, 0.0514], ["Si", 0.6666, 0.6653, 0.0535], ["Si", 0.8351, 0.0012, 0.053], ["Si", 0.6669, 0.1674, 0.052], ["Si", 0.8344, 0.5001, 0.0518], ["Si", 0.0008, 0.8327, 0.0513], ["Si", 0.9987, 0.3334, 0.0512], ["C", 0.1667, 0.5, 0.0649], ["C", 0.3333, 0.8333, 0.0649], ["C", 0.1667, 1.0, 0.0649], ["C", 0.3333, 0.3333, 0.0649], ["C", 0.5, 0.6667, 0.0649], ["C", 0.5, 0.1667, 0.0649], ["C", 0.6667, 0.5, 0.0649], ["C", 0.8333, 0.8333, 0.0649], ["C", 0.6667, 1.0, 0.0649], ["C", 0.8333, 0.3333, 0.0649], ["C", 0.0, 0.6667, 0.0649], ["C", 0.0, 0.1667, 0.0649], ["Si", 0.1667, 0.5, 0.104], ["Si", 0.3333, 0.8333, 0.104], ["Si", 0.1667, 1.0, 0.104], ["Si", 0.3333, 0.3333, 0.104], ["Si", 0.5, 0.6667, 0.104], ["Si", 0.5, 0.1667, 0.104], ["Si", 0.6667, 0.5, 0.104], ["Si", 0.8333, 0.8333, 0.104], ["Si", 0.6667, 1.0, 0.104], ["Si", 0.8333, 0.3333, 0.104], ["Si", 0.0, 0.6667, 0.104], ["Si", 0.0, 0.1667, 0.104], ["C", 0.1667, 0.6667, 0.1171], ["C", 0.3333, 0.0, 0.1171], ["C", 0.1667, 0.1667, 0.1171], ["C", 0.3333, 0.5, 0.1171], ["C", 0.5, 0.8333, 0.1171], ["C", 0.5, 0.3333, 0.1171], ["C", 0.6667, 0.6667, 0.1171], ["C", 0.8333, 0.0, 0.1171], ["C", 0.6667, 0.1667, 0.1171], ["C", 0.8333, 0.5, 0.1171], ["C", 0.0, 0.8333, 0.1171], ["C", 0.0, 0.3333, 0.1171], ["Si", 0.1667, 0.6667, 0.1561], ["Si", 0.3333, 0.0, 0.1561], ["Si", 0.1667, 0.1667, 0.1561], ["Si", 0.3333, 0.5, 0.1561], ["Si", 0.5, 0.8333, 0.1561], ["Si", 0.5, 0.3333, 0.1561], ["Si", 0.6667, 0.6667, 0.1561], ["Si", 0.8333, 0.0, 0.1561], ["Si", 0.6667, 0.1667, 0.1561], ["Si", 0.8333, 0.5, 0.1561], ["Si", 0.0, 0.8333, 0.1561], ["Si", 0.0, 0.3333, 0.1561], ["C", 1.0, 0.5, 0.1689], ["C", 0.1667, 0.8333, 0.1689], ["C", 0.0, 0.0, 0.1689], ["C", 0.1667, 0.3333, 0.1689], ["C", 0.3333, 0.6667, 0.1689], ["C", 0.3333, 0.1667, 0.1689], ["C", 0.5, 0.5, 0.1689], ["C", 0.6667, 0.8333, 0.1689], ["C", 0.5, 1.0, 0.1689], ["C", 0.6667, 0.3333, 0.1689], ["C", 0.8333, 0.6667, 0.1689], ["C", 0.8333, 0.1667, 0.1689], ["Si", 1.0, 0.5, 0.2081], ["Si", 0.1667, 0.8333, 0.2081], ["Si", 0.0, 0.0, 0.2081], ["Si", 0.1667, 0.3333, 0.2081], ["Si", 0.3333, 0.6667, 0.2081], ["Si", 0.3333, 0.1667, 0.2081], ["Si", 0.5, 0.5, 0.2081], ["Si", 0.6667, 0.8333, 0.2081], ["Si", 0.5, 1.0, 0.2081], ["Si", 0.6667, 0.3333, 0.2081], ["Si", 0.8333, 0.6667, 0.2081], ["Si", 0.8333, 0.1667, 0.2081], ["C", 0.1667, 0.6667, 0.2211], ["C", 0.3333, 0.0, 0.2211], ["C", 0.1667, 0.1667, 0.2211], ["C", 0.3333, 0.5, 0.2211], ["C", 0.5, 0.8333, 0.2211], ["C", 0.5, 0.3333, 0.2211], ["C", 0.6667, 0.6667, 0.2211], ["C", 0.8333, 0.0, 0.2211], ["C", 0.6667, 0.1667, 0.2211], ["C", 0.8333, 0.5, 0.2211], ["C", 0.0, 0.8333, 0.2211], ["C", 0.0, 0.3333, 0.2211], ["H", 0.1667, 0.6667, 0.2432], ["H", 0.3333, 0.0, 0.2432], ["H", 0.1667, 0.1667, 0.2432], ["H", 0.3333, 0.5, 0.2432], ["H", 0.5, 0.8333, 0.2432], ["H", 0.5, 0.3333, 0.2432], ["H", 0.6667, 0.6667, 0.2432], ["H", 0.8333, 0.0, 0.2432], ["H", 0.6667, 0.1667, 0.2432], ["H", 0.8333, 0.5, 0.2432], ["H", 0.0, 0.8333, 0.2432], ["H", 0.0, 0.3333, 0.2432], ["O", 0.1435, 0.5822, 0.8888], ["Ca", 0.6345, 0.6485, 0.6299], ["Ca", 0.3155, 0.8081, 0.8734], ["La", 0.3263, 0.3413, 0.6357], ["O", 0.4631, 0.5203, 0.8554], ["O", 0.639, 0.8216, 0.6007], ["Ca", 0.4535, 0.4883, 0.8096], ["O", 0.6669, 0.4836, 0.6548], ["O", 0.1315, 0.9928, 0.7931], ["La", 0.5908, 0.8866, 0.8144], ["O", 0.8135, 0.9694, 0.789], ["O", 0.0222, 0.511, 0.6008], ["O", 0.6822, 0.3401, 0.6007], ["O", 0.5751, 0.0772, 0.7928], ["Ca", 0.9322, 0.0143, 0.878], ["O", 0.9876, 0.9838, 0.9655], ["O", 0.4751, 0.6913, 0.7837], ["La", 0.3651, 0.7526, 0.6196], ["La", 0.3581, 0.0389, 0.8146], ["O", 0.8828, 0.8439, 0.7263], ["Ca", 0.4903, 0.6916, 0.691], ["O", 0.0062, 0.2376, 0.902], ["Ca", 0.152, 0.2936, 0.7043], ["La", 0.7979, 0.6447, 0.6901], ["O", 0.9677, 0.6151, 0.7161], ["O", 0.9684, 0.5923, 0.8264], ["O", 0.7148, 0.5911, 0.795], ["O", 0.4141, 0.0551, 0.8635], ["Ca", 0.6412, 0.0985, 0.8789], ["La", 0.947, 0.7852, 0.9333], ["O", 0.6943, 0.9322, 0.8591], ["O", 0.345, 0.8142, 0.8283], ["O", 0.0091, 0.9982, 0.6017], ["O", 0.3492, 0.3394, 0.905], ["O", 0.089, 0.2401, 0.6589], ["O", 0.209, 0.415, 0.8165], ["O", 0.4795, 0.8835, 0.9102], ["O", 0.0046, 0.7255, 0.6581], ["O", 0.9358, 0.2238, 0.7244], ["O", 0.1577, 0.7016, 0.7677], ["Ca", 0.0108, 0.3318, 0.6261], ["Ca", 0.3761, 0.782, 0.7463], ["O", 0.3422, 0.1814, 0.964], ["Ca", 0.8133, 0.2934, 0.939], ["O", 0.4022, 0.5934, 0.6488], ["Ca", 0.1814, 0.5476, 0.9377], ["La", 0.0264, 0.4805, 0.7418], ["O", 0.5845, 0.5855, 0.7163], ["O", 0.8008, 0.6469, 0.9675], ["La", 0.5012, 0.3042, 0.8702], ["La", 0.107, 0.9, 0.744], ["O", 0.6723, 0.3288, 0.9674], ["Ca", 0.379, 0.125, 0.7011], ["Ca", 0.7572, 0.1065, 0.759], ["O", 0.4852, 0.4923, 0.5993], ["La", 0.3643, 0.0173, 0.9316], ["O", 0.1379, 0.9821, 0.9119], ["Ca", 0.826, 0.9809, 0.6265], ["Ca", 0.1767, 0.6091, 0.8076], ["O", 0.4808, 0.2894, 0.8204], ["Ca", 0.8292, 0.9918, 0.7032], ["La", 0.6036, 0.8648, 0.9465], ["Ca", 0.5202, 0.1703, 0.6272], ["O", 0.901, 0.325, 0.782], ["La", 0.1492, 0.9392, 0.6348], ["O", 0.3327, 0.86, 0.6532], ["O", 0.3367, 0.1626, 0.601], ["O", 0.9887, 0.4912, 0.9639], ["O", 0.2496, 0.5802, 0.7147], ["O", 0.2947, 0.9072, 0.7189], ["La", 0.7428, 0.3713, 0.8087], ["O", 0.3569, 0.6901, 0.9656], ["O", 0.7403, 0.5571, 0.9024], ["La", 0.0518, 0.1774, 0.8015], ["O", 0.5882, 0.219, 0.9129], ["O", 0.5035, 0.5385, 0.9675], ["O", 0.5054, 0.0006, 0.9668], ["O", 0.0749, 0.1583, 0.846], ["La", 0.1964, 0.3886, 0.8679], ["La", 0.926, 0.7743, 0.8145], ["O", 0.4982, 0.9921, 0.5999], ["O", 0.7372, 0.8354, 0.6658], ["O", 0.8356, 0.1627, 0.6018], ["O", 0.1836, 0.8208, 0.5991], ["O", 0.88, 0.7795, 0.8596], ["O", 0.178, 0.345, 0.5996], ["O", 0.1692, 0.3602, 0.9657], ["O", 0.7322, 0.3273, 0.8556], ["O", 0.8106, 0.1289, 0.966], ["Ca", 0.1754, 0.7219, 0.6879], ["O", 0.774, 0.8561, 0.9173], ["La", 0.1365, 0.1839, 0.9342], ["La", 0.5704, 0.4221, 0.9378], ["La", 0.6558, 0.7045, 0.8791], ["O", 0.8252, 0.6834, 0.6003], ["O", 0.6197, 0.8917, 0.7296], ["La", 0.6716, 0.7215, 0.7546], ["Ca", 0.9116, 0.5493, 0.8715], ["Ca", 0.8555, 0.5378, 0.6259], ["O", 0.3442, 0.1509, 0.6577], ["O", 0.1639, 0.8347, 0.9634], ["O", 0.2054, 0.1309, 0.7227]]}, "definitions": "The barrier for holes is the channel's valence edge less the insulator's, and that for electrons is the insulator's conduction edge less the channel's. By our own rule, the glass's valence edge passes over one filled level for every 20 anions, which in oxides usually puts it 0.2 to 0.7 eV under the highest, and with nitrogen can put it further. Its conduction edge passes over up to as many empty levels that are spread over fewer than ten atoms.", "run_times": ["r²SCAN and HSE06 on the channel's crystal (8 atoms): 8 s on 16 vCPUs (Intel Xeon).", "melt, quench and vibrations of the glass with PET-MAD, 6 runs (99 atoms): 1,906 to 2,664 s each on 4 vCPUs (AMD EPYC).", "r²SCAN relaxation of the glass in the DFT code, 6 runs (99 atoms): 201 to 595 s each on 16 vCPUs (AMD EPYC).", "levels of the glass in the DFT code, once with HSE06 and twice with dielectric-dependent PBE0, 6 runs (99 atoms): 333 to 953 s each on 16 vCPUs (AMD EPYC, Intel Xeon).", "melt and quench of the insulator on the channel with PET-MAD, 10 runs (270 atoms): 987 to 1,570 s each on 16 vCPUs (AMD EPYC, Intel Xeon).", "r²SCAN relaxation of the stack in the DFT code, 10 runs (366 atoms): 241 to 545 s each on 16 vCPUs (AMD EPYC, Intel Xeon)."]}